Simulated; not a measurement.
{"formula": "SrHgBr4", "space_group": "I4_1/a", "property": "effective masses", "method": {"name": "r²SCAN+rVV10 without spin–orbit coupling or phonons, as the bare bands' conductivity masses, averaged over each edge's carriers at 300 K", "program": "The DFT code and BoltzTraP2 26.3.1", "known_error": "We have no test on bands as narrow as its holes', whose masses depend strongly on the functional, and whose real carriers often hop as small polarons, while in our tests the electrons' masses of 12 semiconductors were 8% off HSE06's."}, "notes": ["A carrier's mass is the harmonic mean over directions.", "The distance to the next band is the least at one k-point, among the states within 0.1 eV of the edge.", "Spin–orbit coupling on its heavy atoms can change the masses markedly.", "Coordinates of k are in the reciprocal axes of the conventional cell.", "The remaining notes are on the crystal's structure and ground state.", "The gap of a halide in r²SCAN+rVV10 is typically 25 to 35% too narrow, by our tests.", "With spin–orbit coupling a gap in r²SCAN+rVV10 is usually too narrow, so it needn't be nearer the real one than the gap without."], "structure": {"origin_choice": 2, "cell": {"a": 7.097, "c": 15.172}, "sites": [["Sr", "4a", 0, 0.25, 0.125], ["Hg", "4b", 0, 0.25, 0.625], ["Br", "16f", 0.1783, 0.019, 0.2868]], "relaxed_in": "r²SCAN+rVV10", "starting_structure": "a calculated one, made by putting other elements into a structure from the Materials Project or the Crystallography Open Database and relaxing it with the learned potential PET-OMat"}, "values": {"electron_mass_mₑ": 0.37, "electron_masses_by_direction_mₑ": {"in the ab plane": 0.33, "along c": 0.51}, "electron_density_of_states_mass_mₑ": 0.37, "effective_density_of_conduction_states_at_300_K_per_cm3": 5.5e+18, "conduction_bottom_at": "Γ", "distance_to_the_next_conduction_band_eV": 1.12, "hole_mass_mₑ": 4.2, "hole_masses_by_direction_mₑ": {"in the ab plane": 3.3, "along c": 9.0}, "hole_density_of_states_mass_mₑ": 11, "effective_density_of_valence_states_at_300_K_per_cm3": 9.6e+20, "valence_top_at": "near k = (0.19, 0.01, 0)", "distance_to_the_next_valence_band_eV": 0.0}, "ground_state": {"method": "r²SCAN+rVV10", "program": "dft", "energy_above_hull_meV_per_atom": 22, "magnetic_order": "none"}, "notes_on_the_results": {"notes": ["The valence band comes within 0.02 eV of its top at Γ too."]}, "run_times": {"this_property": ["r²SCAN+rVV10 single point with band energies, 2 runs (12 atoms, 32 k-points): 10 s (bands at 1 k-point) and 16 s (bands at 24 k-points) on 4 vCPUs (Intel Xeon).", "r²SCAN+rVV10 single point with band energies, 5 runs (12 atoms, 32 k-points): from 11 s (bands at 70 k-points) to 48 s (bands at 265 k-points) on 16 vCPUs (Intel Xeon), summing to 2.5 min.", "BoltzTraP2, band interpolation and Boltzmann transport (12 atoms, 9 bands, 485 irreducible k-points): 12 s on 4 vCPUs (AMD EPYC).", "Together these used 42 vCPU-minutes."]}}